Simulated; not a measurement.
{"formula": "PbTe", "space_group": "Cmcm", "property": "orbital make-up of the electronic states", "method": {"name": "r²SCAN+rVV10, with Löwdin's projections of the states", "program": "our DFT code", "known_error": "In our tests on 61 crystals, our DFT code and VASP agreed within 0.05 eV on a centre and 1 point on a share nine times in ten, but another choice of orbitals often changes a share by 10 to 60% of itself, and typically moves a centre by 0.1 eV, or by 0.3 for an early metal's d and 0.7 for a metal's p."}, "notes": ["Our DFT code projects the states on free atoms' orbitals, made orthogonal by Löwdin's method, and our own script averages over energy, so counts and shares are approximate.", "A shell's centre is the mean energy of the middle 80% of its filled states, over all its element's atoms, and its marks are the means around their 10% and 90% points. Its count includes its share of the bonds, so a formally empty shell has one too.", "Energies are from the valence-band top, and states are counted down to −17 eV. A shell may have gaps between its marks, so its centre is a mean and needn't be a level. Weight in a distant band can pull a mark far out, and the centre too.", "The shares of the highest filled and the lowest empty state are means over any states that are degenerate with them. Those within 0.3 eV can differ, since a flatter band nearby can outweigh that state.", "The rest of the states lies in shells that aren't named, such as most elements' outer s, or in no orbital, as between the atoms.", "These states are calculated without spin–orbit coupling, which would split Pb 6p and Te 5p, and could mix or swap the make-up of the band edges.", "The remaining notes are on the crystal's structure and ground state.", "The ground state's two gaps alone don't show whether spin–orbit coupling has inverted the bands.", "Without spin–orbit coupling, the gap in r²SCAN+rVV10 of a compound of Pb, Bi or Po can be far wider than the real one, as it is in PbTe and Bi₂Te₃.", "With spin–orbit coupling a gap in r²SCAN+rVV10 is usually too narrow, unless the bands are inverted, so it needn't be nearer the real one than the gap without."], "values": {"filled_shells": {"Pb 6s": {"electrons_per_atom": 1.9, "centre_eV": -7.55, "lower_mark_eV": -10.0, "upper_mark_eV": -2.5}, "Pb 6p": {"electrons_per_atom": 1.8, "centre_eV": null, "lower_mark_eV": null, "upper_mark_eV": -1.0}, "Te 5s": {"electrons_per_atom": 1.8, "centre_eV": -10.48, "lower_mark_eV": -11.6, "upper_mark_eV": -6.9}, "Te 5p": {"electrons_per_atom": 4.4, "centre_eV": -1.86, "lower_mark_eV": -4.9, "upper_mark_eV": -0.5}}, "shares_within_0.3_eV_of_the_valence_band_top_percent": {"Te 5p": 78, "Pb 6s": 13, "Pb 6p": 7, "Te 5s": 1, "the rest": 2}, "shares_within_0.3_eV_of_the_conduction_band_bottom_percent": {"Pb 6p": 81, "Te 5s": 8, "Te 5p": 5, "Pb 6s": 3, "the rest": 3}, "shares_of_the_highest_filled_state_percent": {"Te 5p": 79, "Pb 6s": 17, "Pb 6p": 3, "the rest": 2}, "shares_of_the_lowest_empty_state_percent": {"Pb 6p": 82, "Te 5s": 8, "Pb 6s": 4, "Te 5p": 3, "the rest": 3}}, "structure": {"cell": {"a": 4.529, "b": 12.696, "c": 4.702}, "sites": [["Pb", "4c", 0, 0.1312, 0.25], ["Te", "4c", 0, 0.3682, 0.25]], "relaxed_in": "r²SCAN+rVV10", "starting_structure": "a calculated one from the Alexandria database"}, "ground_state": {"method": "r²SCAN+rVV10", "program": "our DFT code", "energy_above_hull_meV_per_atom": 49, "magnetic_order": "none"}, "notes_on_the_results": {"notes": ["Part of Pb 6p lies far down, among the s bands, which pull its lower mark down to −10.0 eV, and can pull its centre too, which comes out at −3.09 eV, so neither is given as a value.", "The remaining notes are on the crystal's structure and ground state.", "The crystal lies 49 meV per atom above another structure of this formula, a measured one (COD 9011358) in space group Fm-3m."]}, "run_times": {"this_property": ["Our DFT code, r²SCAN+rVV10 single point with density of states (4 atoms, 294 k-points, 2,028-point k-mesh for the density of states): 11 s on 16 vCPUs (AMD EPYC)."]}}